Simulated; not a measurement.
{"formula": "In2Sn2S5", "space_group": "C2/m", "property": "Bader charges", "method": {"name": "r²SCAN+rVV10, with Bader's analysis of the density", "program": "our DFT code", "known_error": "In our tests on over 100 crystals, our DFT code's and VASP's mean charges of an element differed by 0.01 e in the median, and by about 0.3 e at most, in perchlorates, where our DFT code's match a calculation with all the electrons."}, "notes": ["Sites are numbered by element in the order of the structure's list, and are given only where an element's atoms differ by 0.05 e or more.", "A Bader charge is not an oxidation state: in a salt it's usually smaller, and in an alloy it also counts how the atoms share the space.", "Our own script averages the atoms' charges, and gives any maximum of the density on a bond between two like atoms of a non-metal or metalloid to those atoms.", "The values leave out spin–orbit coupling."], "caution": "The crystal's structure or ground state is in some doubt; see the notes after the results.", "structure": {"cell": {"a": 17.061, "b": 4.065, "c": 6.538, "beta": 96.12}, "sites": [["In", "4i", 0.1412, 0, 0.8843], ["Sn", "4i", 0.441, 0, 0.672], ["S", "2a", 0, 0, 0], ["S", "4i", 0.1431, 0, 0.516], ["S", "4i", 0.3213, 0, 0.9053]], "relaxed_in": "r²SCAN+rVV10", "starting_structure": "a calculated one from the Alexandria database"}, "values": {"mean_charges_e": {"In": 1.36, "Sn": 1.01, "S": -0.95}, "charges_of_unlike_sites_e": {"S1": -1.09, "S2": -0.92, "S3": -0.91}, "mean_basin_volumes_Å3": {"In": 17.7, "Sn": 23.1, "S": 28.8}}, "ground_state": {"method": "r²SCAN+rVV10", "program": "our DFT code", "energy_above_hull_meV_per_atom": 85, "magnetic_order": "none"}, "notes_on_the_results": {"notes": ["The remaining notes are on the crystal's structure and ground state.", "In r²SCAN+rVV10, a gap as narrow as this crystal's is often half the real one, or less."]}, "run_times": {"this_property": ["Our DFT code, r²SCAN+rVV10 single point with Bader charges (9 atoms, 200 k-points): 10 s on 16 vCPUs (AMD EPYC)."]}}